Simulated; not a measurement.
{"formula": "Ba4Al3Si", "space_group": "Pmm2", "property": "orbital make-up of the electronic states", "method": {"name": "r²SCAN, with Löwdin's projections of the states", "program": "our DFT code", "known_error": "In our tests on 61 crystals, our DFT code and VASP agreed within 0.05 eV on a centre and 1 point on a share nine times in ten, but another choice of orbitals often changes a share by 10 to 60% of itself, and typically moves a centre by 0.1 eV, or by 0.3 for an early metal's d and 0.7 for a metal's p."}, "notes": ["Our DFT code projects the states on free atoms' orbitals, made orthogonal by Löwdin's method, and our own script averages over energy, so counts and shares are approximate.", "A shell's centre is the mean energy of the middle 80% of its filled states, over all its element's atoms, and its marks are the means around their 10% and 90% points. Its count includes its share of the bonds, so a formally empty shell has one too.", "Energies are from the Fermi level, and states are counted down to −17 eV. A shell may have gaps between its marks, so its centre is a mean and needn't be a level. Weight in a distant band can pull a mark far out, and the centre too.", "Densities of states are of both spins, and are converged to about 5%, except beside narrow peaks and in dips. Those at the Fermi level are averaged over about 0.1 eV, so beside a steep edge they take in its tail.", "The rest of the states lies in shells that aren't named, such as most elements' outer s, or in no orbital, as between the atoms. Most metals' empty p shells aren't projected on, so their neighbours' counts and shares take in part of that weight.", "The empty d shell of Ba is projected on for the shares, and not for the counts.", "The d shell of Ba is wide enough to take in part of the neighbours' states, so its weight at the Fermi level can be too high.", "These states are calculated without spin–orbit coupling, which would split Ba 5p."], "caution": "The crystal's structure or ground state is in some doubt; see the notes after the results.", "structure": {"cell": {"a": 4.501, "b": 5.03, "c": 12.959}, "sites": [["Ba", "1a", 0, 0, 0], ["Ba", "1b", 0, 0.5, 0.4927], ["Ba", "1c", 0.5, 0, 0.2679], ["Ba", "1d", 0.5, 0.5, 0.791], ["Al", "1a", 0, 0, 0.6974], ["Al", "1b", 0, 0.5, 0.1871], ["Al", "1c", 0.5, 0, 0.5855], ["Si", "1d", 0.5, 0.5, 0.0762]], "relaxed_in": "r²SCAN", "starting_structure": "a calculated one from the Alexandria database"}, "values": {"filled_shells": {"Ba 5p": {"electrons_per_atom": 6.0, "centre_eV": -14.11, "lower_mark_eV": -14.3, "upper_mark_eV": -13.9}, "Al 3p": {"electrons_per_atom": 2.8, "centre_eV": -1.52, "lower_mark_eV": -6.1, "upper_mark_eV": -0.3}, "Si 3p": {"electrons_per_atom": 3.8, "centre_eV": -1.64, "lower_mark_eV": -4.3, "upper_mark_eV": -0.5}}, "states_at_the_fermi_level_per_eV_per_atom": 0.33, "mean_states_per_eV_per_atom_in_ranges_from_the_fermi_level": {"−1.5 to 0 eV": 0.76, "−0.3 to 0 eV": 0.48, "0 to 0.3 eV": 0.64, "0 to 1.5 eV": 0.82}, "shares_at_the_fermi_level_percent": {"Ba 5d": 48, "Al 3p": 36, "Si 3p": 5, "the rest": 11}, "states_at_the_fermi_level_per_eV_per_atom_of_its_element": {"Ba 5d": 0.32, "Al 3p": 0.32, "Si 3p": 0.12}}, "ground_state": {"method": "r²SCAN", "program": "our DFT code", "energy_above_hull_meV_per_atom": 68, "magnetic_order": "antiferromagnetic"}, "notes_on_the_results": {"notes": ["Within 1.5 eV of the Fermi level the density of states, per eV and atom and averaged over about 0.1 eV, is highest (1.23) at +1.05 eV. It stays above half of that from +0.12 to +1.43 eV. Within 1.5 eV of the Fermi level it is lowest (0.31) at −0.05 eV.", "The remaining notes are on the crystal's structure and ground state.", "Only some starts reach its moments, and DFT often gives such a metal moments that the real one lacks, so this one's may not be real."]}, "run_times": {"this_property": ["Our DFT code, r²SCAN single point with density of states, 4 runs (16 atoms, 96 k-points, 525-point k-mesh for the density of states, spin-polarised): 3.7 to 12 min each on 16 vCPUs, summing to 28 min.", "Of these, the runs added for the analysis of the shells (methods run: r²SCAN) used 4.1 vCPU-hours.", "Of these, the runs added for the analysis of the Fermi level (methods run: r²SCAN) used 3.3 vCPU-hours.", "A calculation may also rest on runs that weren't added for it."]}}